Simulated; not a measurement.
{"formula": "TiTa4Ir5", "space_group": "P4/mmm", "property": "relaxed structure and formation energy", "method": {"name": "r²SCAN", "program": "dft", "known_error": "On alloys and other crystals with few anions or none in our tests, it missed measured formation enthalpies by 0.05 eV per atom and volumes by 1.5% on average. Its competing phases and elements may have used any of our builds. Put on one zero, their energies agreed within 0.13 meV per atom in nine of ten, but about one magnetic run in fifty ended in another state."}, "notes": ["A learned potential took the relaxation's first steps, and DFT finished it. No distortion of lower symmetry was looked for, except any that an order of spins or orbitals brings, so the crystal may be unstable against one.", "The values with spin–orbit coupling rest on a further run, with no atom moved. All the others leave it out.", "The hull is built from a list of measured and predicted phases of these elements, in the same method. Most of those were relaxed by a learned potential and then loosely by DFT, which in a few left the potential's cell as it was.", "In our tests the cohesive energies of 22 transition metals missed by 0.4 eV per atom on average, and a compound carries its elements' errors in proportion.", "The states at the Fermi level are averaged over about 0.1 eV.", "A label such as Ta1 counts that element's sites, in the structure's order.", "The formation energy is relative to ω-Ti (lower in r²SCAN than its usual form), bcc Ta and fcc Ir.", "Our list of phases has no other structure of this formula, so none was compared."], "values": {"formation_energy_eV_per_atom": -0.708, "energy_above_hull_meV_per_atom": 10, "cohesive_energy_eV_per_atom": 7.92, "band_gap_eV": 0.0, "states_at_fermi_level_per_eV_per_atom": 0.68, "unenhanced_sommerfeld_coefficient_mJ_per_K2_per_mol_of_atoms": 1.6, "density_g_per_cm3": 18.42, "volume_Å3_per_atom": 15.62, "magnetic_order": "none", "formation_energy_with_spin_orbit_eV_per_atom": -0.709, "band_gap_with_spin_orbit_eV": 0.0, "states_at_fermi_level_with_spin_orbit_per_eV_per_atom": 0.7, "dimensions_of_bonding": 3, "is_polar": false, "nearest_neighbours_Å": {"Ti–Ir": 2.65, "Ta–Ir": 2.79}, "neighbours": {"Ti": "8 Ir at 2.65 Å and 4 Ti at 2.88 Å [cuboctahedron]", "Ta1": "8 Ir (4 at 2.80 and 4 at 2.83 Å) and 4 Ta at 2.88 Å [cuboctahedron]", "Ta2": "8 Ir (4 at 2.79 and 4 at 2.80 Å) and 4 Ta at 2.88 Å [cuboctahedron]", "Ir1": "8 Ta at 2.80 Å and 4 Ir at 2.88 Å [cuboctahedron]", "Ir2": "4 Ti at 2.65 Å, 4 Ta at 2.83 Å and 4 Ir at 2.88 Å [cuboctahedron]", "Ir3": "8 Ta (4 at 2.79 and 4 at 2.80 Å) and 4 Ir at 2.88 Å [cuboctahedron]"}, "shortest_distances_of_other_pairs_Å": {"Ti–Ta": 3.66}, "lowest_mixture_of_other_formulas": [{"formula": "TaIr", "space_group": "Cmcm", "share_of_atoms": 0.76, "formation_energy_eV_per_atom": -0.652, "structure_is_by_analogy": true}, {"formula": "Ti5TaIr6", "space_group": "Immm", "share_of_atoms": 0.24, "formation_energy_eV_per_atom": -0.923, "structure_is_from": "Alexandria"}], "energy_above_that_mixture_meV_per_atom": 10}, "structure": {"cell": {"a": 2.882, "c": 18.809}, "sites": [["Ti", "1a", 0, 0, 0], ["Ta", "2g", 0, 0, 0.1945], ["Ta", "2g", 0, 0, 0.3981], ["Ir", "1d", 0.5, 0.5, 0.5], ["Ir", "2h", 0.5, 0.5, 0.0901], ["Ir", "2h", 0.5, 0.5, 0.2967]], "relaxed_in": "r²SCAN", "before_relaxation": {"source": "a calculated one from the Alexandria database", "space_group": "P4/mmm", "cell": {"a": 2.907, "c": 18.808}, "sites": [["Ti", "1a", 0, 0, 0], ["Ta", "2g", 0, 0, 0.1945], ["Ta", "2g", 0, 0, 0.3982], ["Ir", "1d", 0.5, 0.5, 0.5], ["Ir", "2h", 0.5, 0.5, 0.0908], ["Ir", "2h", 0.5, 0.5, 0.2962]]}}, "notes_on_the_results": {"notes": ["The TaIr in the mixture lies 11 meV per atom below a measured form, which is in space group Pmma (COD 1523600).", "The relaxed crystal is itself among the listed phases, one from Alexandria.", "No lower state came from starting with parallel or opposed spins."]}, "run_times": {"relaxation_and_ground_state": ["The learned potential PET-MAD, first guess at the structure, which DFT may not use (10 atoms): 12 s on 4 vCPUs (AMD EPYC).", "r²SCAN single point, 14 runs (10 atoms): from 10 s (196 k-points, light settings) to 27 s (196 k-points, spin-polarised, light settings) on 4 vCPUs (AMD EPYC), summing to 4.5 min.", "r²SCAN relaxation (10 atoms, 242 k-points, 6 steps): 28 s on 4 vCPUs (AMD EPYC).", "r²SCAN relaxation (10 atoms, 576 k-points, 5 steps): 11 s on 16 vCPUs (AMD EPYC).", "r²SCAN single point with band energies (10 atoms, 392 k-points, bands at 155 k-points): 11 s on 16 vCPUs (AMD EPYC).", "r²SCAN single point with density of states (10 atoms, 162 k-points, 1,296-point k-mesh for the density of states): 26 s on 4 vCPUs (AMD EPYC).", "r²SCAN+SOC single point with density of states (10 atoms, 162 k-points, 1,296-point k-mesh for the density of states): 24 s on 16 vCPUs (AMD EPYC).", "Together these used 35 vCPU-minutes."]}}